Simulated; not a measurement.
{"formula": "WSe4Cl", "space_group": "P-1", "property": "Bader charges", "method": {"name": "r²SCAN+rVV10, with Bader's analysis of the density", "program": "our DFT code", "known_error": "In our tests on over 100 crystals, our DFT code's and VASP's mean charges of an element differed by 0.01 e in the median, and by about 0.3 e at most, in perchlorates, where our DFT code's match a calculation with all the electrons."}, "notes": ["Sites are numbered by element in the order of the structure's list, and are given only where an element's atoms differ by 0.05 e or more.", "A Bader charge is not an oxidation state: in a salt it's usually smaller, and in an alloy it also counts how the atoms share the space.", "Our own script averages the atoms' charges, and gives any maximum of the density on a bond between two like atoms of a non-metal or metalloid to those atoms.", "The values leave out spin–orbit coupling.", "The remaining notes are on the crystal's structure and ground state.", "The gap in r²SCAN+rVV10 is typically 20 to 30% too narrow, by our tests."], "structure": {"cell": {"a": 6.364, "b": 7.264, "c": 8.048, "alpha": 111.8, "beta": 113.41, "gamma": 101.45}, "sites": [["W", "2i", 0.2218, 0.0009, 0.0009], ["Se", "2i", 0.0676, 0.8634, 0.1975], ["Se", "2i", 0.1743, 0.3418, 0.1951], ["Se", "2i", 0.2991, 0.8016, 0.6926], ["Se", "2i", 0.4072, 0.7051, -0.0498], ["Cl", "2i", 0.3213, 0.1749, 0.5742]], "relaxed_in": "r²SCAN+rVV10", "starting_structure": "a calculated one from the Open Quantum Materials Database"}, "values": {"mean_charges_e": {"W": 1.35, "Se": -0.2, "Cl": -0.55}, "charges_of_unlike_sites_e": {"Se1": -0.06, "Se2": -0.36, "Se3": -0.17, "Se4": -0.21}, "mean_basin_volumes_Å3": {"W": 13.3, "Se": 25.8, "Cl": 28.3}}, "ground_state": {"method": "r²SCAN+rVV10", "program": "our DFT code", "energy_above_hull_meV_per_atom": 32, "magnetic_order": "none"}, "run_times": {"this_property": ["Our DFT code, r²SCAN+rVV10 single point with Bader charges (12 atoms, 150 k-points): 34 s on 16 vCPUs (Intel Xeon)."]}}